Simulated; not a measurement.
{"formula": "SmVO4", "space_group": "I4_1/amd", "property": "Seebeck coefficient against doping and temperature", "of": {"carriers": "electrons"}, "method": {"name": "Boltzmann equation at a constant relaxation time, on HSE06's bands without spin–orbit coupling, as our own script fitted them to its levels and r²SCAN's", "program": "Our DFT code and BoltzTraP2 26.3.1", "known_error": "In our only tests with gaps over 1 eV in r²SCAN, on three oxides and TiCoSb, whose gaps reach 2.2 eV, it fell short of all 14 measured coefficients, typically by a third. Those tests were with spin–orbit coupling."}, "notes": ["BoltzTraP2 interpolated the bands from 113 k-points that symmetry leaves distinct, and misses further points near the edges by about 2 meV.", "Each mass is that of one parabolic band with as many electrons and the same conductivity or Seebeck coefficient.", "The values without an axis are for grains of all orientations side by side.", "While one sign of carrier conducts, the coefficient depends on how the relaxation time changes with energy, and not on its length. The second set of values has scattering in proportion to the density of states, which in doped crystals missed measurements by more, nearly always falling short, and sometimes had the wrong sign.", "The highest power factor is sought among the dopings of 10¹⁷ to 10²¹ per cm³ that give the coefficient the carriers' own sign, and leave the Fermi level within 0.5 eV of the gap.", "Doping only moves the Fermi level in the static crystal's bands, which is crude at 10²¹ per cm³. Phonon drag and polarons are left out, and whether the crystal can be so doped or so heated isn't calculated.", "The remaining notes are on the crystal's structure and ground state.", "Sm is calculated as trivalent, with its 4f electrons held in the core, so their moment and levels are left out. Its PAW file is pslibrary's, regenerated with an added f projector that was set by agreement with VASP.", "Sm's empty 4f level may really lie below the conduction band, and narrow the gap.", "The gap in r²SCAN is usually too narrow, unless a real 4f level lies inside it."], "caution": "Some of these results are doubtful; see the notes after them.", "values": {"net_doping_per_cm3": [1e+18, 1e+19, 1e+20, 1e+21], "seebeck_coefficient_microvolt_per_K": {"300 K": [-502, -306, -130, -34], "600 K": [-593, -396, -206, -66], "900 K": [-647, -449, -255, -94]}, "seebeck_coefficient_with_scattering_by_density_of_states_microvolt_per_K": {"300 K": [-450, -257, -93, -14], "600 K": [-541, -344, -159, -31], "900 K": [-592, -395, -203, -48]}, "seebeck_coefficient_by_axis_microvolt_per_K": {"a": {"300 K": [-502, -307, -130, -34], "600 K": [-594, -396, -207, -67], "900 K": [-648, -450, -257, -95]}, "c": {"300 K": [-502, -306, -129, -33], "600 K": [-592, -394, -205, -64], "900 K": [-645, -447, -254, -92]}}, "conductivity_over_relaxation_time_1e18_per_ohm_m_s": {"300 K": [0.026, 0.26, 2.5, 21], "600 K": [0.025, 0.25, 2.4, 21], "900 K": [0.023, 0.23, 2.3, 20]}, "conductivity_over_relaxation_time_by_axis_1e18_per_ohm_m_s": {"a": {"300 K": [0.023, 0.23, 2.2, 19], "600 K": [0.022, 0.22, 2.2, 19], "900 K": [0.021, 0.21, 2.1, 18]}, "c": {"300 K": [0.032, 0.31, 3.1, 25], "600 K": [0.03, 0.3, 2.9, 25], "900 K": [0.028, 0.28, 2.7, 23]}}, "fermi_level_above_the_conduction_band_bottom_eV": {"300 K": [-0.09, -0.02, 0.06, 0.31], "600 K": [-0.23, -0.11, 0.03, 0.3], "900 K": [-0.39, -0.21, -0.02, 0.28]}, "conductivity_mass_in_electron_masses": {"300 K": [1.1, 1.1, 1.1, 1.3], "600 K": [1.1, 1.1, 1.2, 1.4], "900 K": [1.2, 1.2, 1.2, 1.4]}, "seebeck_mass_in_electron_masses": {"300 K": [1.1, 1.1, 1.1, 1.1], "600 K": [1.1, 1.1, 1.1, 1.1], "900 K": [1.1, 1.1, 1.1, 1.1]}, "highest_power_factor_over_relaxation_time_1e10_W_per_m_K2_s": {"300 K": 4.3, "600 K": 11, "900 K": 20}, "doping_at_that_power_factor_per_cm3": {"300 K": 9e+19, "600 K": 3e+20, "900 K": 4e+20}, "seebeck_coefficient_at_that_power_factor_microvolt_per_K": {"300 K": -138, "600 K": -140, "900 K": -146}, "gap_of_these_bands_eV": 4.51}, "structure": {"origin_choice": 2, "cell": {"a": 7.271, "c": 6.369}, "sites": [["Sm", "4a", 0, 0.75, 0.125], ["V", "4b", 0, 0.25, 0.375], ["O", "16h", 0, 0.069, 0.204]], "relaxed_in": "r²SCAN", "starting_structure": "a measured one from the Crystallography Open Database"}, "ground_state": {"method": "r²SCAN", "program": "our DFT code", "energy_above_hull_meV_per_atom": 0, "magnetic_order_without_4f_moments": "none"}, "notes_on_the_results": {"notes": ["The bands are r²SCAN's, corrected by a fit to HSE06's own levels at 54 k-points. Near the edges the fit misses a point that is left out of it by about 2 meV, on average.", "The bands have a gap of 4.51 eV, against a gap of 3.36 eV in r²SCAN. The 4f electrons of Sm are held in the core. That leaves out their moments, which would scatter the carriers, and their levels, which may lie in the gap and trap them.", "Within 0.3 eV of their bottom, the conduction bands have minima at Γ (one valley).", "These bands leave out spin–orbit coupling, which our DFT code can't give with the PAW files that we made to hold 4f in the core. It would change the coefficient wherever it splits or moves a band's edge. In VASP's r²SCAN, the bands have a gap of 3.36 eV with it, and a gap of 3.36 eV without."]}, "run_times": {"this_property": ["Our DFT code, r²SCAN single point with band energies, 5 runs (12 atoms, 4×4×4 k-mesh): from 5 s (bands at 6 k-points) to 15 s (bands at 102 k-points) on 4 vCPUs (AMD EPYC), summing to 39 s.", "Gaussian-process model of a hybrid's correction to the bands, 3 runs: 1 to 2 s each on 4 vCPUs (Intel Xeon), summing to 4 s.", "Our DFT code, HSE06 single point with band energies, 2 runs (12 atoms, 3×3×3 k-mesh, light settings): 1.7 min (bands at 20 k-points) and 2.2 min (bands at 28 k-points) on 16 vCPUs (AMD EPYC).", "BoltzTraP2, band interpolation and Boltzmann transport (12 atoms, 12 bands, 113 irreducible k-points): 7 s on 4 vCPUs (Intel Xeon).", "BoltzTraP2, band interpolation and search for valleys (12 atoms, 12 bands, 113 irreducible k-points): 2 s on 4 vCPUs (Intel Xeon).", "Together these used 67 vCPU-minutes."]}}